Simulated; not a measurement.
{"material": "amorphous SiO₂/largely crystalline HfO₂ with an oxide layer of 50% Rb and 50% Ta", "family": "dipole layers between amorphous silica and largely crystalline hafnia", "design": {"dopant": "Rb", "codopant": "Ta", "share": 50}, "added_cations_1e14_per_cm2": {"Rb": 3.63, "Ta": 3.63}, "method": "Learned potentials made this structure. NEP89 quenched the two films, and PET-MAD relaxed them, and then, with every mass set to 25 u, melted the middle of the stack at 5000 K, held it at 3200 K for 4.5 ps, cooled it to 1400 K in 9 ps and then to 100 K, and relaxed it. r²SCAN at 500 eV (PAW, Γ point, dipole correction) then relaxed it for up to 12 steps, towards 0.12 eV/Å. Atoms tagged 0 stayed where the potentials put them, and those tagged 2 moved as one body. The undoped stacks' and crystalline oxides' values were calculated beforehand in the DFT code, with the same PAW files. A threshold shift is the vacuum step of a blank, which is the same stack with a layer of HfO₂, less this stack's.", "check_against_measurements": "This method missed its check: for six elements, differences between mean shifts were 0.32 V off, where 0.25 was allowed and predicting no change gives 0.44. That supports a large change's direction, and not its size. The other quantities are unchecked. No measured shift was compared for Rb.", "limits": "There is no silicon channel, gate metal or fixed charge, and the layer was put at the interface by hand. The potentials have no explicit long-range electrostatics. PET-MAD's energies favour large dipoles more than r²SCAN's do, so it probably exaggerates differences between layers. The slab's free faces can set its gap. The melt's height is fixed by an assumed volume for each oxide, which the added thickness mostly repeats.", "note": "This is one small glass. Its step scatters from glass to glass by 0.6 to 1.2 V, depending on the layer, so only the mean of many is a prediction. A state's shares are as the DFT code divides it among the atoms, and another division would give other shares.", "zero_of_the_shifts": "The blank only adds HfO₂ to HfO₂, which should shift nothing, yet its vacuum step lies 0.26 ± 0.05 V from that of the stack with no layer, for an unknown cause. So the zero of these shifts is unsure by about that much, and those from the blank were mostly more negative than the measured ones.", "threshold_shift_of_all_cells_V": {"mean": -1.18, "standard_error": 0.084, "cells": 128, "mean_from_the_stack_with_no_layer": -0.916}, "r2SCAN": {"vacuum_step_hafnia_less_silica_eV": -1.392, "slab_gap_eV": 3.91, "highest_filled_state_shares": {"O": 0.93, "Si": 0.05, "Hf": 0.0, "Ta": 0.0, "Rb": 0.02}, "lowest_empty_state_shares": {"O": 0.36, "Si": 0.01, "Hf": 0.14, "Ta": 0.49, "Rb": 0.01}, "threshold_shift_V": -0.304, "largest_force_left_eV_per_angstrom": 0.108, "dopants": {"Rb": {"effective_coordination_number": 6.72, "oxygen_bond_angstrom": 3.035, "share_of_its_oxygens_on_Si": 0.64, "share_of_its_oxygens_on_Hf": 0.27}, "Ta": {"effective_coordination_number": 4.84, "oxygen_bond_angstrom": 1.93, "share_of_its_oxygens_on_Si": 0.16, "share_of_its_oxygens_on_Hf": 0.74}}, "Si_O_Si_bridges": 46, "oxygens_on_one_Si": 5, "O_O_bonds": 0}, "structure_from_the_learned_potentials": {"cell_angstrom": [10.5, 10.5, 30.0], "elements": "O O O O O Si Si O O O O O O O Si O O Si O O O Si Si Si Si O O Si O O O Si O Si O O O O O O O Si O O O Si O Si O O Si Si O O Si O Si O O Si Si O O O Si O Si O O Si O Si O O O O Hf Hf O Hf Hf O O O O O O O O Hf O O Hf Hf O Hf O Hf Hf O O O Hf O Hf Hf O Hf O Hf O O O O Hf O Hf Hf O Hf O Hf O Hf O O O O O O O O O O O O O O O Hf Hf Hf O O O O O Ta O Rb O Ta O O Rb O O O Rb Ta O Ta Rb O", "tags": "00010000110000011110000101110100111110010010011010111110110100111001111021121221221111122221212221111121122211212212122211121112221211222121211211111111111111111111", "positions_angstrom": [[8.595, 2.858, 5.437], [7.49, 2.323, 7.747], [4.572, 2.184, 8.031], [4.269, 6.386, 12.417], [8.938, 7.068, 8.688], [7.246, 3.088, 6.338], [4.482, 1.883, 6.442], [7.182, 4.684, 6.62], [5.306, 4.317, 11.753], [4.846, 0.124, 9.632], [0.291, 10.341, 8.101], [3.583, 8.041, 5.985], [9.866, 8.601, 6.395], [5.073, 6.066, 6.549], [10.054, 2.414, 6.039], [10.005, 5.573, 12.205], [2.074, 5.564, 12.157], [4.784, 1.759, 9.564], [3.514, 2.133, 10.525], [5.875, 2.416, 5.758], [7.478, 7.368, 6.587], [3.532, 6.531, 6.589], [8.811, 2.454, 8.669], [4.084, 7.954, 12.305], [6.568, 6.095, 7.124], [8.535, 4.185, 9.227], [2.323, 10.052, 10.562], [3.57, 2.12, 12.171], [2.935, 6.519, 8.11], [3.441, 4.949, 10.14], [10.207, 0.818, 5.701], [3.209, 9.513, 6.573], [3.152, 3.578, 12.708], [10.206, 8.724, 11.748], [0.467, 9.926, 12.539], [2.555, 0.982, 12.759], [9.055, 1.202, 9.635], [2.65, 5.409, 5.775], [6.499, 6.269, 8.745], [6.148, 2.327, 10.226], [4.184, 0.282, 6.197], [2.167, 3.931, 6.316], [0.914, 5.566, 9.776], [8.343, 9.506, 8.214], [10.048, 2.59, 7.649], [8.014, 5.789, 9.39], [5.12, 1.827, 12.558], [9.527, 10.202, 9.111], [7.842, 6.178, 10.966], [0.786, 3.398, 5.613], [3.698, 4.945, 11.789], [2.061, 10.058, 12.179], [9.559, 9.414, 10.469], [4.302, 8.412, 10.727], [0.825, 6.022, 11.332], [2.064, 4.099, 7.951], [3.634, 9.544, 9.72], [7.986, 2.447, 16.609], [1.741, 9.798, 5.977], [8.594, 6.399, 12.378], [8.673, 8.107, 7.419], [3.147, 9.31, 8.175], [0.761, 7.645, 11.245], [4.926, 6.604, 15.448], [5.305, 8.141, 15.019], [3.262, 2.797, 5.912], [2.335, 5.307, 9.021], [5.11, 8.556, 13.438], [7.549, 2.845, 12.505], [6.169, 2.949, 11.789], [8.996, 8.015, 12.534], [0.245, 10.005, 6.511], [3.999, 2.751, 24.496], [6.897, 10.36, 17.316], [4.929, 5.419, 18.512], [1.558, 2.75, 24.557], [9.799, 0.975, 20.261], [2.707, 4.499, 24.131], [9.207, 7.999, 22.542], [0.168, 9.071, 17.048], [0.119, 6.249, 23.032], [9.248, 9.754, 24.493], [5.34, 6.242, 20.888], [2.372, 5.914, 17.155], [2.769, 6.295, 20.591], [5.204, 9.817, 20.903], [2.624, 9.624, 20.768], [9.247, 2.754, 24.495], [6.806, 2.752, 24.55], [2.706, 0.999, 24.13], [6.487, 1.002, 22.732], [7.662, 8.407, 19.526], [7.953, 4.501, 24.124], [4.064, 4.638, 20.337], [1.558, 9.748, 24.556], [0.12, 2.751, 23.027], [9.21, 1.008, 22.539], [1.324, 2.816, 18.286], [3.443, 0.858, 20.435], [7.844, 0.748, 19.604], [10.46, 4.698, 18.662], [0.004, 7.616, 18.603], [2.706, 7.998, 24.133], [4.597, 2.721, 20.734], [1.505, 6.199, 18.986], [5.368, 6.252, 23.022], [6.483, 4.502, 22.733], [7.954, 8.0, 24.125], [9.853, 10.167, 18.509], [6.317, 9.892, 19.202], [3.959, 1.002, 22.545], [0.085, 6.212, 20.825], [6.807, 6.252, 24.548], [4.0, 9.754, 24.502], [9.417, 7.941, 20.351], [3.958, 8.005, 22.546], [3.776, 8.088, 20.411], [7.956, 1.002, 24.122], [1.235, 1.0, 22.741], [0.122, 9.749, 23.026], [2.414, 4.176, 19.273], [9.28, 4.642, 20.391], [6.912, 8.372, 15.158], [5.369, 2.751, 23.024], [8.097, 6.266, 20.64], [9.748, 7.709, 15.799], [10.143, 2.858, 20.949], [1.233, 4.502, 22.745], [1.56, 6.249, 24.563], [4.002, 6.252, 24.499], [10.288, 9.662, 20.969], [6.807, 9.752, 24.55], [9.737, 2.163, 18.479], [2.739, 7.878, 18.622], [9.204, 4.507, 22.54], [3.956, 4.505, 22.543], [9.248, 6.251, 24.504], [1.866, 9.809, 16.476], [1.235, 7.996, 22.744], [4.07, 6.913, 17.318], [5.368, 9.752, 23.027], [6.685, 6.447, 19.202], [7.914, 4.463, 18.832], [6.484, 8.002, 22.734], [7.856, 6.137, 13.77], [5.264, 8.022, 18.844], [1.577, 1.42, 19.769], [3.554, 0.252, 16.783], [9.48, 10.481, 16.071], [5.596, 3.534, 15.069], [4.412, 8.849, 16.223], [8.498, 0.773, 17.443], [4.4, 0.302, 18.624], [7.291, 6.759, 17.28], [1.234, 5.34, 14.773], [2.66, 1.898, 17.222], [4.446, 0.946, 15.448], [8.722, 5.066, 15.926], [6.904, 10.205, 11.838], [9.107, 3.875, 17.278], [2.726, 8.724, 12.796], [8.089, 6.93, 15.6], [9.739, 2.112, 13.863], [0.268, 3.353, 16.522]]}, "structure_after_r2SCAN": {"cell_angstrom": [10.5, 10.5, 30.0], "elements": "O O O O O Si Si O O O O O O O Si O O Si O O O Si Si Si Si O O Si O O O Si O Si O O O O O O O Si O O O Si O Si O O Si Si O O Si O Si O O Si Si O O O Si O Si O O Si O Si O O O O Hf Hf O Hf Hf O O O O O O O O Hf O O Hf Hf O Hf O Hf Hf O O O Hf O Hf Hf O Hf O Hf O O O O Hf O Hf Hf O Hf O Hf O Hf O O O O O O O O O O O O O O O Hf Hf Hf O O O O O Ta O Rb O Ta O O Rb O O O Rb Ta O Ta Rb O", "tags": "00010000110000011110000101110100111110010010011010111110110100111001111021121221221111122221212221111121122211212212122211121112221211222121211211111111111111111111", "positions_angstrom": [[8.595, 2.858, 5.437], [7.49, 2.323, 7.747], [4.572, 2.184, 8.031], [4.248, 6.378, 12.416], [8.938, 7.068, 8.688], [7.246, 3.088, 6.338], [4.482, 1.883, 6.442], [7.182, 4.684, 6.62], [5.388, 4.361, 11.654], [4.927, 0.101, 9.587], [0.291, 10.341, 8.101], [3.583, 8.041, 5.985], [9.866, 8.601, 6.395], [5.073, 6.066, 6.549], [10.054, 2.414, 6.039], [10.066, 5.525, 12.09], [2.095, 5.404, 12.083], [4.87, 1.728, 9.54], [3.627, 2.116, 10.536], [5.875, 2.416, 5.758], [7.478, 7.368, 6.587], [3.532, 6.531, 6.589], [8.811, 2.454, 8.669], [4.29, 7.951, 12.193], [6.568, 6.095, 7.124], [8.542, 4.187, 9.228], [2.453, 10.053, 10.589], [3.741, 2.118, 12.169], [2.935, 6.519, 8.11], [3.471, 4.934, 10.101], [10.207, 0.818, 5.701], [3.209, 9.513, 6.573], [3.311, 3.565, 12.722], [10.36, 8.722, 11.728], [0.65, 9.884, 12.554], [2.742, 0.981, 12.789], [9.069, 1.204, 9.634], [2.65, 5.409, 5.775], [6.499, 6.269, 8.745], [6.233, 2.364, 10.139], [4.184, 0.282, 6.197], [2.167, 3.931, 6.316], [0.912, 5.595, 9.728], [8.343, 9.506, 8.214], [10.048, 2.59, 7.649], [8.017, 5.79, 9.371], [5.31, 1.884, 12.5], [9.527, 10.202, 9.111], [7.859, 6.189, 10.946], [0.786, 3.398, 5.613], [3.769, 4.918, 11.739], [2.244, 10.056, 12.202], [9.696, 9.413, 10.464], [4.348, 8.316, 10.597], [0.894, 6.01, 11.286], [2.064, 4.099, 7.951], [3.717, 9.531, 9.684], [8.845, 2.665, 16.306], [1.741, 9.798, 5.977], [8.689, 6.375, 12.301], [8.673, 8.107, 7.419], [3.147, 9.31, 8.175], [0.938, 7.631, 11.284], [5.521, 6.612, 15.17], [5.858, 8.136, 14.718], [3.262, 2.797, 5.912], [2.335, 5.307, 9.021], [5.501, 8.508, 13.166], [7.69, 3.012, 12.377], [6.291, 3.014, 11.669], [9.172, 7.964, 12.528], [0.245, 10.005, 6.511], [4.916, 2.879, 24.195], [7.725, 10.546, 17.003], [5.813, 5.47, 18.283], [2.474, 2.878, 24.255], [10.707, 1.113, 19.941], [3.623, 4.628, 23.83], [10.124, 8.127, 22.241], [0.911, 9.231, 16.71], [1.035, 6.377, 22.731], [10.164, 9.883, 24.191], [6.248, 6.356, 20.606], [3.264, 5.938, 16.981], [3.672, 6.42, 20.335], [6.108, 9.962, 20.588], [3.52, 9.766, 20.516], [10.164, 2.882, 24.193], [7.722, 2.88, 24.248], [3.622, 1.128, 23.828], [7.403, 1.13, 22.43], [8.56, 8.505, 19.153], [8.869, 4.629, 23.822], [4.931, 4.737, 20.055], [2.474, 9.876, 24.254], [1.037, 2.879, 22.725], [10.126, 1.136, 22.237], [2.189, 2.971, 17.972], [4.311, 0.988, 20.134], [8.72, 0.859, 19.276], [11.341, 4.846, 18.372], [0.864, 7.764, 18.286], [3.623, 8.126, 23.831], [5.492, 2.827, 20.433], [2.372, 6.338, 18.753], [6.285, 6.38, 22.721], [7.399, 4.63, 22.431], [8.87, 8.129, 23.823], [10.724, 10.358, 18.175], [7.194, 9.993, 18.869], [4.876, 1.13, 22.243], [0.978, 6.35, 20.527], [7.723, 6.38, 24.246], [4.916, 9.882, 24.2], [10.298, 8.078, 20.045], [4.874, 8.134, 22.244], [4.658, 8.227, 20.137], [8.872, 1.13, 23.82], [2.151, 1.129, 22.439], [1.038, 9.877, 22.724], [3.262, 4.261, 19.062], [10.174, 4.774, 20.096], [7.452, 8.46, 14.821], [6.285, 2.879, 22.722], [8.998, 6.409, 20.384], [10.324, 7.955, 15.507], [11.05, 2.994, 20.64], [2.149, 4.63, 22.444], [2.476, 6.377, 24.261], [4.919, 6.38, 24.197], [11.172, 9.794, 20.651], [7.724, 9.88, 24.249], [10.588, 2.348, 18.175], [3.605, 7.99, 18.368], [10.121, 4.636, 22.238], [4.872, 4.634, 22.241], [10.164, 6.379, 24.202], [2.637, 9.918, 16.175], [2.151, 8.124, 22.442], [4.938, 6.964, 17.111], [6.285, 9.881, 22.725], [7.559, 6.547, 18.977], [8.806, 4.665, 18.535], [7.401, 8.131, 22.432], [8.053, 6.047, 13.731], [6.134, 8.124, 18.588], [2.434, 1.526, 19.428], [4.344, 0.328, 16.513], [10.259, 10.683, 15.756], [6.134, 3.743, 14.894], [5.092, 8.869, 15.987], [9.329, 0.981, 17.15], [5.223, 0.372, 18.318], [7.878, 6.831, 16.945], [1.99, 5.86, 14.685], [3.51, 2.017, 16.899], [5.329, 0.923, 15.192], [9.66, 5.333, 15.646], [7.496, 10.78, 13.272], [9.992, 4.078, 16.959], [3.017, 8.78, 12.832], [8.699, 7.069, 15.322], [10.378, 2.882, 13.283], [1.143, 3.552, 16.216]]}, "run_times": ["melt and quench of 2 cells with the learned potential PET-MAD, 64 runs (164 atoms): 2,657 to 6,683 s each on 4 vCPUs (AMD EPYC, Intel Xeon).", "r²SCAN relaxation, 128 runs (164 atoms): 102 to 1,099 s each on 16 vCPUs (AMD EPYC, Intel Xeon).", "HSE06 single point, 4 runs (164 atoms): 450 to 1,037 s each on 16 vCPUs (AMD EPYC, Intel Xeon)."]}